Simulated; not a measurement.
{"material": "amorphous SiO₂/largely crystalline HfO₂ with an oxide layer of 50% Ac and 50% Hg", "family": "dipole layers between amorphous silica and largely crystalline hafnia", "design": {"dopant": "Hg", "codopant": "Ac", "share": 50}, "added_cations_1e14_per_cm2": {"Ac": 3.63, "Hg": 3.63}, "method": "Learned potentials made this structure. NEP89 quenched the two films, and PET-MAD relaxed them, and then, with every mass set to 25 u, melted the middle of the stack at 5000 K, held it at 3200 K for 4.5 ps, cooled it to 1400 K in 9 ps and then to 100 K, and relaxed it. r²SCAN at 500 eV (PAW, Γ point, dipole correction) then relaxed it for up to 12 steps, towards 0.12 eV/Å. Atoms tagged 0 stayed where the potentials put them, and those tagged 2 moved as one body. The undoped stacks' and crystalline oxides' values were calculated beforehand in the DFT code, with the same PAW files. A threshold shift is the vacuum step of a blank, which is the same stack with a layer of HfO₂, less this stack's.", "check_against_measurements": "This method missed its check: for six elements, differences between mean shifts were 0.32 V off, where 0.25 was allowed and predicting no change gives 0.44. That supports a large change's direction, and not its size. The other quantities are unchecked. No measured shift was compared for Ac. No measured shift was compared for Hg.", "limits": "There is no silicon channel, gate metal or fixed charge, and the layer was put at the interface by hand. The potentials have no explicit long-range electrostatics. PET-MAD's energies favour large dipoles more than r²SCAN's do, so it probably exaggerates differences between layers. The slab's free faces can set its gap. The melt's height is fixed by an assumed volume for each oxide, which the added thickness mostly repeats.", "note": "This is one small glass. Its step scatters from glass to glass by 0.6 to 1.2 V, depending on the layer, so only the mean of many is a prediction. A state's shares are as the DFT code divides it among the atoms, and another division would give other shares.", "zero_of_the_shifts": "The blank only adds HfO₂ to HfO₂, which should shift nothing, yet its vacuum step lies 0.26 ± 0.05 V from that of the stack with no layer, for an unknown cause. So the zero of these shifts is unsure by about that much, and those from the blank were mostly more negative than the measured ones.", "r2SCAN": {"vacuum_step_hafnia_less_silica_eV": -1.187, "slab_gap_eV": 0.643, "highest_filled_state_shares": {"Si": 0.0, "O": 0.96, "Hf": 0.04, "Hg": 0.0, "Ac": 0.0}, "lowest_empty_state_shares": {"Si": 0.01, "O": 0.54, "Hf": 0.02, "Hg": 0.41, "Ac": 0.01}, "threshold_shift_V": -0.293, "largest_force_left_eV_per_angstrom": 0.531, "dopants": {"Ac": {"effective_coordination_number": 5.8, "oxygen_bond_angstrom": 2.543, "share_of_its_oxygens_on_Si": 0.5, "share_of_its_oxygens_on_Hf": 0.54}, "Hg": {"effective_coordination_number": 2.68, "oxygen_bond_angstrom": 2.168, "share_of_its_oxygens_on_Si": 0.55, "share_of_its_oxygens_on_Hf": 0.45}}, "Si_O_Si_bridges": 42, "oxygens_on_one_Si": 12, "O_O_bonds": 0}, "structure_from_the_learned_potentials": {"cell_angstrom": [10.5, 10.5, 30.0], "elements": "Si O Si O O O O O O Si O O Si O O O Si O O O Si O O O Si O O O O O Si O Si Si Si Si Si Si O O O O O Si Si O O O Si O O Si O Si Si O O Si O Si O O O O Si O O O O O Si O O Hf O O O O O O O O Hf Hf O Hf O O Hf O O O O O O O O O Hf Hf Hf Hf Hf Hf Hf O Hf O O O O O Hf Hf Hf Hf O O O Hf O O O Hf O O O Hf O O O O O Hf Hf O O O O Hf O Hf O O Hg Ac Hg O O O O Ac O Ac Ac O O Hg O O Hg O", "tags": "001010011000010001111111000001010000111000110110110101100110010001101110211221221112112121212112221212111221111211212211222211222212122112121221111111111111111111", "positions_angstrom": [[4.132, 8.754, 6.182], [2.688, 8.373, 5.481], [8.73, 8.949, 11.414], [7.721, 10.191, 6.544], [8.041, 8.544, 12.824], [3.812, 10.216, 6.79], [1.936, 1.716, 6.301], [1.806, 2.61, 10.754], [5.495, 2.427, 15.162], [5.612, 3.394, 6.894], [0.353, 2.418, 8.391], [10.269, 0.332, 6.897], [8.254, 7.881, 8.718], [9.463, 3.113, 10.497], [8.756, 3.938, 8.153], [3.432, 5.638, 8.601], [9.342, 2.672, 8.984], [3.19, 0.402, 11.201], [0.933, 10.344, 13.7], [6.939, 2.289, 10.548], [3.326, 7.679, 11.828], [5.782, 4.657, 10.867], [5.394, 0.682, 17.508], [1.397, 6.12, 10.075], [0.407, 1.832, 6.852], [3.043, 1.366, 8.57], [9.001, 9.326, 8.701], [4.945, 4.82, 6.471], [0.233, 7.231, 5.802], [10.321, 8.903, 11.692], [9.237, 6.753, 6.241], [3.271, 7.925, 10.215], [8.638, 3.799, 6.526], [2.546, 6.866, 9.226], [3.883, 5.871, 7.046], [1.753, 7.31, 6.328], [0.687, 8.833, 13.082], [6.502, 10.236, 16.851], [4.361, 2.546, 10.549], [9.83, 2.774, 6.025], [2.514, 5.866, 6.15], [5.71, 3.415, 8.499], [7.111, 1.47, 13.039], [4.465, 10.362, 12.058], [7.04, 8.724, 6.325], [5.341, 4.656, 13.59], [4.707, 0.579, 13.523], [8.46, 1.379, 8.506], [5.715, 3.251, 10.095], [8.346, 0.012, 11.129], [4.424, 7.41, 7.071], [7.852, 6.97, 13.274], [5.634, 8.903, 5.52], [5.413, 5.487, 12.212], [7.1, 0.982, 11.473], [9.16, 6.843, 7.864], [8.917, 5.226, 5.813], [3.004, 1.736, 10.193], [8.225, 7.764, 10.339], [3.354, 1.25, 7.002], [6.888, 8.104, 7.846], [10.424, 8.226, 14.378], [7.098, 3.296, 6.229], [4.581, 2.198, 6.49], [8.854, 0.055, 7.656], [5.806, 0.048, 11.2], [6.883, 0.241, 15.281], [1.863, 7.658, 7.948], [6.574, 6.569, 12.358], [3.938, 6.191, 12.018], [6.052, 1.225, 14.261], [8.114, 7.74, 5.578], [9.117, 1.464, 24.465], [9.896, 3.719, 17.11], [3.169, 2.692, 18.62], [6.308, 1.461, 24.515], [9.118, 4.966, 24.463], [7.87, 8.331, 20.919], [1.378, 3.213, 22.704], [3.873, 8.462, 24.466], [3.71, 4.246, 16.305], [2.805, 1.49, 20.971], [4.316, 2.365, 16.946], [10.412, 10.211, 24.092], [6.024, 8.711, 16.699], [9.792, 3.164, 20.341], [3.868, 1.469, 24.461], [2.194, 8.118, 16.822], [7.745, 1.463, 22.992], [10.289, 7.75, 19.576], [3.909, 6.712, 22.506], [10.392, 1.877, 16.64], [9.124, 8.464, 24.466], [0.135, 1.378, 19.993], [3.32, 6.593, 14.943], [3.865, 4.966, 24.467], [6.307, 4.962, 24.516], [3.903, 3.22, 22.506], [2.684, 6.017, 16.748], [5.162, 6.713, 24.092], [1.329, 6.477, 20.474], [2.497, 4.964, 22.99], [3.69, 3.296, 20.417], [5.328, 6.76, 19.436], [8.656, 6.616, 20.282], [6.628, 3.213, 22.702], [10.415, 6.713, 24.088], [2.172, 8.34, 20.776], [2.588, 1.424, 16.503], [8.008, 1.873, 20.69], [4.972, 8.702, 19.939], [9.154, 3.212, 22.508], [6.724, 3.325, 19.722], [1.44, 1.524, 18.188], [7.745, 4.963, 22.992], [4.206, 0.038, 20.328], [9.157, 10.211, 22.508], [1.058, 4.964, 24.513], [0.759, 5.172, 16.367], [1.71, 8.713, 18.591], [1.058, 1.462, 24.519], [6.314, 8.464, 24.518], [6.631, 10.212, 22.7], [5.157, 3.213, 24.09], [2.12, 6.54, 18.722], [7.97, 10.226, 17.551], [6.633, 6.714, 22.705], [5.165, 10.211, 24.09], [1.381, 10.213, 22.704], [3.908, 10.21, 22.509], [7.191, 6.562, 18.892], [9.158, 6.714, 22.506], [8.601, 3.496, 18.727], [2.5, 8.464, 22.992], [2.494, 1.464, 22.993], [5.948, 3.413, 17.9], [2.806, 10.391, 18.905], [1.384, 6.715, 22.698], [7.774, 4.804, 20.888], [10.408, 3.212, 24.092], [0.346, 10.055, 17.94], [7.75, 8.463, 22.993], [1.064, 8.462, 24.515], [4.577, 6.382, 17.709], [10.153, 5.882, 14.741], [0.528, 4.495, 11.346], [4.489, 8.157, 15.512], [8.441, 4.301, 15.961], [9.179, 6.029, 12.866], [5.295, 1.836, 20.256], [7.553, 6.842, 14.832], [9.746, 10.143, 15.761], [1.936, 7.884, 12.628], [6.262, 5.134, 16.018], [8.963, 10.193, 19.808], [5.176, 4.729, 20.171], [0.679, 3.419, 18.701], [1.942, 1.683, 13.723], [2.489, 4.872, 20.924], [10.254, 5.231, 20.497], [3.433, 3.737, 13.925], [4.313, 8.803, 12.44]]}, "structure_after_r2SCAN": {"cell_angstrom": [10.5, 10.5, 30.0], "elements": "Si O Si O O O O O O Si O O Si O O O Si O O O Si O O O Si O O O O O Si O Si Si Si Si Si Si O O O O O Si Si O O O Si O O Si O Si Si O O Si O Si O O O O Si O O O O O Si O O Hf O O O O O O O O Hf Hf O Hf O O Hf O O O O O O O O O Hf Hf Hf Hf Hf Hf Hf O Hf O O O O O Hf Hf Hf Hf O O O Hf O O O Hf O O O Hf O O O O O Hf Hf O O O O Hf O Hf O O Hg Ac Hg O O O O Ac O Ac Ac O O Hg O O Hg O", "tags": "001010011000010001111111000001010000111000110110110101100110010001101110211221221112112121212112221212111221111211212211222211222212122112121221111111111111111111", "positions_angstrom": [[4.132, 8.754, 6.182], [2.688, 8.373, 5.481], [8.732, 8.706, 11.402], [7.721, 10.191, 6.544], [8.146, 8.254, 12.865], [3.812, 10.216, 6.79], [1.936, 1.716, 6.301], [1.95, 2.465, 11.022], [5.444, 1.96, 15.107], [5.612, 3.394, 6.894], [0.353, 2.418, 8.391], [10.269, 0.332, 6.897], [8.254, 7.881, 8.718], [9.481, 3.068, 10.505], [8.756, 3.938, 8.153], [3.432, 5.638, 8.601], [9.342, 2.672, 8.984], [3.244, 0.177, 10.982], [0.476, 9.952, 13.472], [7.002, 2.14, 10.54], [3.462, 7.543, 11.698], [5.948, 4.536, 10.859], [4.896, -0.282, 17.002], [1.436, 6.18, 10.147], [0.407, 1.832, 6.852], [3.043, 1.366, 8.57], [9.001, 9.326, 8.701], [4.945, 4.82, 6.471], [0.233, 7.231, 5.802], [10.316, 8.409, 11.483], [9.237, 6.753, 6.241], [3.401, 7.891, 10.126], [8.638, 3.799, 6.526], [2.546, 6.866, 9.226], [3.883, 5.871, 7.046], [1.753, 7.31, 6.328], [0.648, 8.411, 12.899], [5.95, 9.233, 16.299], [4.446, 2.426, 10.554], [9.83, 2.774, 6.025], [2.514, 5.866, 6.15], [5.71, 3.415, 8.499], [7.103, 1.178, 12.998], [4.52, 10.166, 11.824], [7.04, 8.724, 6.325], [5.214, 4.281, 13.467], [4.579, 0.498, 13.238], [8.46, 1.379, 8.506], [5.801, 3.133, 10.075], [8.428, -0.207, 11.202], [4.424, 7.41, 7.071], [7.942, 6.665, 13.349], [5.634, 8.903, 5.52], [5.432, 5.258, 12.206], [7.165, 0.79, 11.408], [9.16, 6.843, 7.864], [8.917, 5.226, 5.813], [3.075, 1.632, 10.203], [8.093, 7.658, 10.307], [3.354, 1.25, 7.002], [6.888, 8.104, 7.846], [10.53, 7.575, 14.122], [7.098, 3.296, 6.229], [4.581, 2.198, 6.49], [8.854, 0.055, 7.656], [5.888, -0.134, 11.012], [6.534, -0.467, 14.92], [1.863, 7.658, 7.948], [6.511, 6.346, 12.666], [4.015, 6.041, 11.924], [5.959, 0.846, 14.098], [8.114, 7.74, 5.578], [8.613, 0.405, 24.141], [9.48, 2.732, 16.917], [2.743, 1.679, 18.268], [5.804, 0.402, 24.191], [8.614, 3.907, 24.138], [7.364, 7.255, 20.582], [0.874, 2.154, 22.379], [3.369, 7.403, 24.142], [3.31, 3.348, 15.949], [2.279, 0.45, 20.615], [4.097, 1.56, 16.722], [9.908, 9.152, 23.768], [5.35, 7.82, 15.815], [9.325, 2.11, 20.086], [3.364, 0.41, 24.137], [1.806, 7.081, 16.55], [7.242, 0.404, 22.668], [9.795, 6.653, 19.214], [3.405, 5.653, 22.182], [10.033, 0.909, 16.404], [8.62, 7.405, 24.141], [-0.338, 0.325, 19.637], [2.42, 5.478, 14.518], [3.361, 3.907, 24.142], [5.803, 3.903, 24.192], [3.399, 2.16, 22.182], [2.244, 5.044, 16.578], [4.658, 5.654, 23.768], [0.802, 5.444, 20.192], [1.993, 3.905, 22.666], [3.165, 2.273, 20.107], [4.801, 5.702, 19.219], [8.159, 5.56, 19.945], [6.124, 2.154, 22.378], [9.911, 5.654, 23.763], [1.629, 7.347, 20.456], [2.297, 0.612, 16.087], [7.536, 0.811, 20.394], [4.422, 7.654, 19.63], [8.65, 2.153, 22.184], [6.257, 2.292, 19.524], [0.955, 0.505, 17.964], [7.241, 3.904, 22.667], [3.695, -0.994, 20.041], [8.653, 9.152, 22.184], [0.555, 3.904, 24.189], [0.388, 4.181, 16.305], [1.253, 7.707, 18.315], [0.554, 0.403, 24.195], [5.81, 7.405, 24.193], [6.128, 9.153, 22.376], [4.654, 2.154, 23.766], [1.764, 5.544, 18.518], [7.318, 9.034, 17.155], [6.129, 5.655, 22.381], [4.661, 9.152, 23.766], [0.877, 9.154, 22.379], [3.404, 9.151, 22.185], [6.658, 5.504, 18.56], [8.654, 5.655, 22.181], [8.143, 2.438, 18.466], [1.996, 7.405, 22.668], [1.99, 0.404, 22.668], [5.534, 2.574, 17.702], [2.344, 9.386, 18.54], [0.88, 5.656, 22.374], [7.273, 3.765, 20.579], [9.904, 2.153, 23.768], [-0.113, 9.031, 17.633], [7.246, 7.404, 22.669], [0.561, 7.402, 24.191], [4.156, 5.422, 17.428], [10.013, 5.245, 14.715], [0.528, 4.495, 11.374], [3.71, 7.059, 14.912], [8.209, 3.519, 15.682], [9.095, 5.625, 12.785], [4.799, 0.766, 19.916], [7.918, 6.604, 14.961], [9.161, 9.165, 15.406], [2.116, 7.809, 12.547], [6.167, 4.554, 15.945], [8.426, 9.125, 19.44], [4.657, 3.685, 19.934], [0.273, 2.405, 18.499], [1.856, 0.917, 14.072], [1.95, 3.811, 20.6], [9.744, 4.178, 20.191], [3.276, 3.325, 13.704], [4.487, 8.627, 12.314]]}, "run_times": ["melt and quench of 2 cells with the learned potential PET-MAD, 64 runs (162 atoms): 2,187 to 12,971 s each on 4 vCPUs (AMD EPYC, Intel Xeon).", "r²SCAN relaxation, 117 runs (162 atoms): 395 to 4,771 s each on 16 vCPUs (AMD EPYC, Intel Xeon).", "HSE06 single point (162 atoms): 1,364 s on 16 vCPUs (AMD EPYC)."]}